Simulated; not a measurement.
{"formula": "K2PtICl3", "space_group": "Amm2", "property": "spin–orbit splittings at the band edges", "method": {"name": "r²SCAN with spin–orbit coupling", "program": "dft", "known_error": "In our tests on 11 semiconductors with no atom heavier than tellurium, r²SCAN's split-off energies were typically 5% under the measured ones (in Carrier and Wei, arXiv:cond-mat/0403409), while its gaps are usually too narrow, and its spin splittings have had only one test against measurement (Sakano et al., arXiv:1205.3005)."}, "notes": ["The bands, and so the gap, were made self-consistent with spin–orbit coupling, with no atom moved.", "Coordinates of k are in the reciprocal axes of the conventional cell.", "The remaining notes are on the crystal's structure and ground state.", "In our tests on compounds of Rh, Ir, Pd, Pt or Au with oxygen or a halogen, the gap in r²SCAN+rVV10 was typically 30 to 50% narrower than HSE06's, which may itself be too wide."], "caution": "Some of these results are doubtful; see the notes after them.", "values": {"r²SCAN_gap_without_the_coupling_eV": 1.42, "r²SCAN_gap_with_the_coupling_eV": 1.32, "valence_top_at": "near k = (0, 0.83, 0)", "conduction_bottom_at": "zone-boundary point k = (0, 1, 0)", "valence_spin_splitting_meV": 14, "valence_spin_splitting_coefficient_α_eV_Å": 0.14, "conduction_spin_splitting_meV": 0, "conduction_spin_splitting_coefficient_α_eV_Å": "under 0.05"}, "structure": {"cell": {"a": 4.193, "b": 10.91, "c": 9.252}, "sites": [["K", "4d", 0, 0.2243, 0], ["Pt", "2b", 0.5, 0, 0.2566], ["I", "2b", 0.5, 0, 0.5359], ["Cl", "2b", 0.5, 0, 0.0007], ["Cl", "4e", 0.5, 0.2118, 0.2543]], "relaxed_in": "r²SCAN+rVV10", "starting_structure": "a calculated one, made by putting other elements into a structure from the Materials Project or the Crystallography Open Database and relaxing it with the learned potential PET-OMat"}, "ground_state": {"method": "r²SCAN+rVV10", "program": "dft", "energy_above_hull_meV_per_atom": 50, "magnetic_order": "none"}, "notes_on_the_results": {"notes": ["r²SCAN's gap with the coupling, 1.32 eV, is well under HSE06's with spin–orbit coupling, 2.27, which can make the spin splittings many times too large.", "Without the coupling, neither edge is a threefold level that lies clear of the other bands, so no split-off energy is given.", "Spins at the valence edge: the band's two branches lie 14 meV apart. The edge lies 0.096 Å⁻¹ from the zone-boundary point k = (0, 1, 0), where time reversal makes them meet, and 2.7 meV higher than the band there. Near that point they part by 2αk, with a linear coefficient α of 0.14 eV Å along [1 0 0], 0.08 along [0 1 0], and next to nothing at right angles to both. The edge's offset is partly in a direction with less splitting, and parts the levels only as 0.054 Å⁻¹ would at the largest α. The spins turn the opposite way to k as k goes round the point, in Dresselhaus's pattern. Their component along any one axis makes up at most 72% of their squared length, with each direction of k weighted by its splitting squared. Rashba's pattern makes up 5% of the spins' squared length, with the same weights.", "Spins at the conduction edge: the band's two branches lie within 1 meV of each other. Near the zone-boundary point k = (0, 1, 0) they have no splitting that is linear in k, or one with a coefficient under 0.05 eV Å. The fit gives about 0.008, which is too small to be resolved here."]}, "run_times": {"this_property": ["r²SCAN single point, 2 runs (7 atoms): 8 s (48 k-points) and 15 s (192 k-points) on 4 vCPUs (Intel Xeon).", "r²SCAN single point with band energies, 2 runs (7 atoms, 48 k-points): 7 s (bands at 11 k-points) and 16 s (bands at 69 k-points) on 4 vCPUs (Intel Xeon).", "r²SCAN+SOC single point with band energies (7 atoms, 48 k-points, with a search for the band edges over many further k-points): 27 s on 16 vCPUs (Intel Xeon).", "Together these used 10 vCPU-minutes."]}}